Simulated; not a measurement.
{"formula": "MgAgIn14", "space_group": "P4/mmm", "property": "relaxed structure and formation energy", "method": {"name": "r²SCAN", "program": "dft", "known_error": "On alloys and other crystals with few anions or none in our tests, it missed measured formation enthalpies by 0.05 eV per atom and volumes by 1.5% on average. Its competing phases and elements may have used any of our builds. Put on one zero, their energies agreed within 0.13 meV per atom in nine of ten, but about one magnetic run in fifty ended in another state."}, "notes": ["The hull is built from a list of measured and predicted phases of these elements, in the same method. Most of those were relaxed by a learned potential and then loosely by DFT, which in a few left the potential's cell as it was.", "In our tests the cohesive energies of 22 transition metals missed by 0.4 eV per atom on average, and a compound carries its elements' errors in proportion.", "The states at the Fermi level are averaged over about 0.1 eV.", "A label such as In1 counts that element's sites, in the structure's order.", "The formation energy is relative to hcp Mg, fcc Ag and tetragonal In.", "Our list of phases has no other structure of this formula, so none was compared."], "structure": {"cell": {"a": 6.581, "c": 9.258}, "sites": [["Mg", "1a", 0, 0, 0], ["Ag", "1c", 0.5, 0.5, 0], ["In", "1b", 0, 0, 0.5], ["In", "1d", 0.5, 0.5, 0.5], ["In", "2e", 0, 0.5, 0.5], ["In", "2f", 0, 0.5, 0], ["In", "8r", 0.2528, 0.2528, 0.2393]], "relaxed_in": "r²SCAN", "before_relaxation": {"source": "a calculated one from the Alexandria database", "space_group": "P4/mmm", "cell": {"a": 6.964, "c": 8.564}, "sites": [["Mg", "1a", 0, 0, 0], ["Ag", "1c", 0.5, 0.5, 0], ["In", "1b", 0, 0, 0.5], ["In", "1d", 0.5, 0.5, 0.5], ["In", "2e", 0, 0.5, 0.5], ["In", "2f", 0, 0.5, 0], ["In", "8r", 0.2548, 0.2548, 0.2391]]}}, "values": {"formation_energy_eV_per_atom": -0.005, "energy_above_hull_meV_per_atom": 40, "cohesive_energy_eV_per_atom": 2.39, "band_gap_eV": 0.0, "states_at_fermi_level_per_eV_per_atom": 0.35, "unenhanced_sommerfeld_coefficient_mJ_per_K2_per_mol_of_atoms": 0.84, "density_g_per_cm3": 7.2, "volume_Å3_per_atom": 25.06, "magnetic_order": "none", "dimensions_of_bonding": 3, "is_polar": false, "nearest_neighbours_Å": {"Ag–In": 3.19, "In–In": 3.21, "Mg–In": 3.23}, "neighbours": {"Mg": "12 In (8 at 3.23 and 4 at 3.29 Å) [cuboctahedron]", "Ag": "12 In (8 at 3.19 and 4 at 3.29 Å) [cuboctahedron]", "In1, In2 and In3": "12 In at 3.29 to 3.37 Å [cuboctahedron]", "In4": "8 In at 3.21 Å, 2 Mg at 3.29 Å and 2 Ag at 3.29 Å [cuboctahedron]", "In5": "1 Ag at 3.19 Å, 10 In at 3.21 to 3.37 Å and 1 Mg at 3.23 Å [cuboctahedron]"}, "lowest_mixture_of_other_formulas": [{"formula": "In", "space_group": "Cmce", "share_of_atoms": 0.812, "formation_energy_eV_per_atom": -0.019, "lies_below_the_elements_reference": true, "structure_is_by_analogy": true}, {"formula": "MgAgIn", "space_group": "P-62m", "share_of_atoms": 0.188, "formation_energy_eV_per_atom": -0.159, "structure_is_from": "Alexandria"}], "energy_above_that_mixture_meV_per_atom": 40}, "notes_on_the_results": {"notes": ["DFT reaches this structure both by itself and after a learned potential has taken the relaxation's first steps. No distortion of lower symmetry was looked for, except any that an order of spins or orbitals brings, so the crystal may be unstable against one.", "The relaxed crystal is itself among the listed phases, one from Alexandria.", "No moments survive from a start with parallel spins."]}, "run_times": {"relaxation_and_ground_state": ["The learned potential PET-MAD, first guess at the structure, which DFT may not use (16 atoms): 10 s on 4 vCPUs (Intel Xeon).", "r²SCAN single point, 4 runs (16 atoms): from 12 s (36 k-points, spin-polarised) to 20 s (96 k-points, spin-polarised, light settings) on 4 vCPUs (AMD EPYC), summing to 58 s.", "r²SCAN relaxation, 2 runs (16 atoms): 11 s (96 k-points, 5 steps) and 81 s (500 k-points, 8 steps) on 16 vCPUs.", "r²SCAN relaxation, 2 runs (16 atoms, 36 k-points): 13 s (4 steps) and 15 s (6 steps) on 4 vCPUs (AMD EPYC).", "r²SCAN single point with band energies (16 atoms, 108 k-points, bands at 78 k-points): 14 s on 16 vCPUs (AMD EPYC).", "Together these used 35 vCPU-minutes."]}}